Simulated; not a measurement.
{"material": "amorphous Si₉₅Ge₅ oxide", "nominal_atomic_percent": {"Ge": 1.67, "O": 66.67, "Si": 31.67}, "how_its_cells_were_made": "The learned potential PET-MAD-S 1.6 cooled 6 melts of about 99 atoms (starting temperature 3800 to 4500 K) at 83 to 99 K/ps, with its pressure corrected to DFT's, to 45% of their starting temperature, and then to 300 K in a few ps. VASP, in r²SCAN+rVV10 without spin, then relaxed each glass's atoms and volume at 0 K. Springs kept the hot anions from pairing. So fast a quench leaves more disorder than a real glass has, and the composition may really crystallise or unmix.", "cell": "Number 6 of 6. One cell's values scatter about the glass's.", "atoms_in_the_cell": {"Ge": 2, "O": 66, "Si": 31}, "structure": {"method": "A learned potential's quench, last relaxed in r²SCAN+rVV10 by our DFT code.", "cubic_cell_side_angstrom": 11.275, "positions_angstrom": {"Ge": [[10.5, 7.79, 3.78], [2.72, 5.21, 0.49]], "O": [[5.98, 4.89, 1.3], [10.54, 8.11, 2.06], [8.09, 6.2, 7.69], [0.02, 9.27, 7.11], [6.72, 0.36, 3.98], [4.32, 7.77, 6.44], [1.07, 8.07, 0.08], [4.37, 9.65, 8.28], [9.02, 7.04, 4.18], [8.02, 3.32, 8.56], [1.09, 2.78, 6.54], [1.7, 8.77, 2.67], [7.14, 8.98, 4.11], [5.99, 4.4, 10.01], [6.17, 3.93, 5.5], [3.58, 3.88, 6.24], [1.34, 10.41, 4.94], [3.08, 6.43, 4.41], [0.4, 10.33, 1.2], [0.22, 0.16, 10.15], [10.21, 1.11, 0.92], [8.19, 2.35, 5.19], [8.53, 5.16, 1.15], [3.36, 9.0, 4.56], [11.0, 0.44, 6.38], [9.34, 0.96, 3.35], [6.78, 6.74, 5.44], [7.67, 2.73, 0.8], [2.86, 7.72, 9.42], [4.7, 8.93, 10.82], [9.39, 10.12, 11.16], [1.74, 7.54, 6.37], [4.13, 6.13, 0.06], [6.41, 8.06, 7.72], [2.82, 2.28, 2.01], [5.76, 10.07, 6.08], [0.42, 7.31, 8.81], [9.72, 3.56, 10.56], [1.52, 5.67, 10.58], [10.49, 6.74, 6.58], [2.49, 10.22, 9.89], [5.05, 1.79, 0.77], [5.47, 3.0, 7.85], [7.6, 4.26, 3.42], [7.23, 0.23, 0.58], [10.01, 3.27, 2.01], [6.9, 6.72, 2.79], [2.69, 1.95, 4.63], [7.11, 9.5, 9.95], [6.46, 1.79, 9.91], [1.63, 0.96, 8.27], [10.41, 9.3, 4.68], [8.87, 4.71, 5.75], [3.32, 3.68, 11.24], [2.75, 11.18, 2.98], [10.17, 4.7, 8.15], [2.1, 5.46, 2.1], [7.07, 8.94, 0.97], [1.62, 4.3, 4.47], [6.44, 6.86, 10.68], [0.57, 1.54, 3.06], [8.33, 10.94, 5.56], [10.49, 2.17, 8.35], [0.47, 6.58, 3.97], [5.48, 5.54, 7.36], [2.63, 1.28, 10.81]], "Si": [[6.58, 1.65, 0.24], [6.9, 10.32, 4.97], [10.39, 1.73, 2.39], [5.21, 8.95, 7.11], [5.62, 5.53, 11.12], [6.49, 3.17, 9.08], [1.81, 5.7, 3.69], [7.45, 7.41, 4.13], [1.78, 0.37, 9.77], [7.79, 10.1, 0.05], [8.2, 0.92, 4.49], [6.67, 6.61, 7.05], [3.49, 2.19, 0.56], [2.18, 1.41, 3.19], [3.63, 9.13, 9.62], [0.62, 8.76, 1.46], [1.46, 7.2, 10.04], [3.08, 7.67, 5.45], [7.71, 3.87, 4.98], [9.61, 3.4, 8.94], [2.28, 9.85, 3.75], [10.67, 11.05, 0.18], [5.12, 4.09, 6.71], [9.02, 3.65, 0.76], [6.24, 8.44, 10.9], [0.37, 7.69, 7.23], [2.26, 3.24, 5.51], [0.39, 1.57, 7.38], [11.25, 10.21, 5.78], [7.27, 5.26, 2.19], [9.42, 5.58, 7.01]]}}, "density": {"method": "The volume that VASP's r²SCAN+rVV10 gave after the learned potential's quench.", "known_error": "It was 4% from the measured density (root mean square) in 45 oxide glasses and dense films.", "g_per_cm3": 2.4}, "thermal_conductivity": {"method": "Calculated by the harmonic theory of Allen and Feldman, in r²SCAN+rVV10 without spin, by our plane-wave PAW DFT code. That relaxed the cell's atoms again at its volume, to 0.003 eV/Å, and found its force constants by perturbation theory, at 500 eV and Γ. They were interpolated to 4×4×4 wavevectors, with the long-ranged forces of the Born charges. A mode's diffusivity sums its couplings to the others by the heat flux, and we gave that sum's delta function a Gaussian's standard deviation of 1.5 meV, which is four spacings of the lower half of the modes. The modes have Bose–Einstein statistics, and the structure is frozen at every temperature. Anharmonicity, the long free paths of sound waves, any electrons' heat and a film's interfaces are left out.", "known_error": "It usually reads low, and it failed its check on films. For about 55 bulk oxide glasses at room temperature, it gave a median 0.8 of the measured value, and 0.65 to 1.1 for eight in ten. About a quarter of those were measured as diffusivities, which we multiplied by our own heat capacities. For 19 oxide and nitride films the median was 0.8 too, but that range was 0.5 to 1.6, and it predicted the changes between one laboratory's films no better than assuming none. In–Zn and In–Ga–Zn oxides read 0.45 to 0.75, and no oxide of Hf or Zr could be checked. Other temperatures are nearly unchecked, and the cold values can be much lower still, as Si₃N₄'s was at 100 K.", "at_300_k_w_per_m_k": 0.986, "along_x_y_and_z_at_300_k_w_per_m_k": [1.0, 0.991, 0.968], "by_temperature_w_per_m_k": {"100 K": 0.489, "150 K": 0.685, "200 K": 0.819, "250 K": 0.915, "300 K": 0.986, "400 K": 1.08, "500 K": 1.15, "600 K": 1.19}}, "dielectric_response": {"method": "Perturbation theory in r²SCAN+rVV10 by our DFT code, on a shifted 2×2×2 mesh, with the ions' part from the harmonic modes at Γ. One soft mode can dominate that part in a cell.", "known_error": "These weren't themselves checked against measurements. In 356 oxide cells both constants were a median 2% above those of a method in VASP, whose static constant erred by about 25% against measured oxides. That one was 1.6 to 1.8 times too high for five of nine films with much La or Zr, and only 0.4 to 0.6 of the four highest measured constants, those of Nb₂O₅, SrTa₂O₆, LaLuO₃ and a bismuth borate.", "electronic_dielectric_constant": 2.23, "static_dielectric_constant": 4.03, "mean_born_charges_e": {"Ge": 3.24, "O": -1.62, "Si": 3.24}}, "run_times": ["r²SCAN+rVV10 relaxation, perturbation theory with a field and Allen–Feldman sums in our DFT code (99 atoms): 488 s on 16 vCPUs (AMD EPYC)."]}